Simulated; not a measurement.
{"material": "amorphous La₂Si₂O₇", "defect": "P in place of Si", "method": "These results are calculated by density functional theory, in the hybrid HSE06 unless a key names another functional. The film is modelled by 6 periodic cells, with no surface, which were chosen from 8 for a low energy, a wide gap and few dangling bonds. First the learned potential PET-MAD-S 1.6 quenched them from the melt at about 70 K/ps, with springs to keep hot anions from pairing. r²SCAN then aged each by keeping whichever of over 100 local disturbances lowered it, and r²SCAN+rVV10 relaxed it to zero stress. Plain r²SCAN then relaxed its atoms once more. Each site is a random Si atom of a cell. The film only relaxes about the defect, and isn't melted or annealed with it, so an impurity that was there during growth may be bonded otherwise. Our plane-wave PAW DFT code relaxed each charge at fixed volume and spin, first in r²SCAN (500 eV) from distorted starts and from the neighbouring charges' structures, and then in HSE06 (450 eV) from the best of those, at Γ. Spin–orbit coupling and zero-point motion are left out. Charged cells have Kumagai and Oba's correction, and vertical levels that of Gake et al., both in our own code, with the film's dielectric constants from perturbation theory in r²SCAN, at Γ in one to three of its cells.", "known_error": "In our tests, mostly on vacancies, H and main-group guests in oxides and nitrides, a site's thermodynamic level in HSE06 moved by 0.05 eV in VASP at the same structures (root mean square), by 0.2 in a cell four times as large, and by 0.2 with 60% more starts, which moved a mean of six sites by 0.1. Most hardly moved, and a few by 1 eV or more. Those starts moved HSE06's vertical levels by 0.4 eV, and formation energies in both HSE06 and r²SCAN by 0.2, apart from two sites in Si₃N₄. Where we compared them, HSE06's gaps of such cells lay from about 1.5 eV under measured ones (SiO₂ and AlN) to about 1 over (Nb₂O₅), so whether a level near an edge is in a real film's gap isn't settled.", "check_against_measurements": "In HSE06, eleven vertical levels in amorphous oxides were 0.9 eV from measured absorption, photoemission and detrapping energies (root mean square), which misses our bar of 0.6, though an absorption also has the attraction that these leave out. The error in a change was 1.2 eV, against 2.1 for predicting none. HSE06's thermodynamic levels in two silicate glasses failed against redox potentials in melts: under 80% of pairs were in order, and changes were worse than predicting none. A melt compensates each charge and these cells don't, and the errors follow the defect's charge, by about 1 eV for each unit.", "definitions": "A level is the Fermi level at which two relaxed charges are equal in energy, whatever barrier lies between them. A vertical level keeps the atoms of its first charge, and has no attraction between electron and hole. Each method's edges are its own highest filled and lowest empty levels of the same cell with nothing added. They can be tail states, and they and the film's own traps can lie on the miscoordinated atoms that a fast quench leaves. U is the level at which a charge gains an electron less that at which it loses one. It is given only at sites where every carrier is on or beside the defect, and the spin on the P changes in both steps with no bond between anions made or broken, so its mean needn't be the difference of the mean levels. A carrier counts as spread if under about half of it lies in a sphere of 15 atoms' volume. So small a cell can't hold a shallow, hydrogen-like state. A state with no unpaired electron is spin-restricted. Each method has its own state of each charge, which is the lowest that it found, except that one with a spread carrier has to be 0.7 eV lower to count, and one with a carrier trapped elsewhere 0.5 eV. Charges that weren't tried can be lower, as the film itself can trap further carriers. A bond is any contact within 0.45 Å of the covalent radii's sum that no third atom bridges at over 80°. Formation energies have the Fermi level at the method's own valence edge, and exchange atoms with black P and Si. They leave out what the glass itself gained, where undoing the defect shows a gain. If the P held all the change, its formal valence would be the charge plus 4. An atom's spin or share is that in its Voronoi cell.", "charges_tried": ["+1", "0", "−1"], "site": "4 of 6", "place_angstrom": [8.48, 3.08, 3.99], "bonds_of_the_Si_that_was_there_in_r2scan": "O at 1.59, O at 1.62, O at 1.64, O at 1.67 Å", "the_host_cells_atoms_by_number_of_bonds_in_r2scan": {"La": {"7": 9, "8": 11}, "O": {"2": 6, "3": 37, "4": 27}, "Si": {"4": 20}}, "structure_before_relaxing_made_from_the_r2scan_host": {"lattice_angstrom": [[11.594, 0.433, 0.045], [0.423, 11.785, 0.27], [0.039, 0.266, 11.547]], "positions_angstrom": {"La1": [11.69, 1.93, 10.13], "La2": [5.4, 6.69, 3.81], "La3": [5.54, 3.78, 9.03], "La4": [1.68, 7.11, 2.46], "La5": [2.42, 5.55, 10.55], "La6": [10.77, 10.12, 4.49], "La7": [8.14, 5.8, 6.64], "La8": [7.86, 1.91, 0.59], "La9": [6.94, 9.87, 1.71], "La10": [2.31, 8.51, 5.87], "La11": [8.22, 9.17, 9.61], "La12": [11.23, 7.42, 8.13], "La13": [4.3, 11.31, -0.35], "La14": [8.88, 5.69, 10.52], "La15": [5.72, 9.76, 6.34], "La16": [11.24, 1.86, 6.17], "La17": [9.52, 6.13, 2.95], "La18": [7.69, 0.69, 6.08], "La19": [2.5, 3.75, 3.77], "La20": [3.79, 1.37, 6.9], "O21": [11.83, 5.57, 4.06], "O22": [1.17, 5.06, 8.59], "O23": [5.04, 6.18, 0.65], "O24": [7.42, 1.89, 9.53], "O25": [5.51, 12.78, 9.32], "O26": [6.96, 2.61, 4.5], "O27": [6.04, 2.8, 6.89], "O28": [5.96, 5.86, 8.06], "O29": [0.39, 9.15, 11.38], "O30": [3.55, 8.46, 3.29], "O31": [6.94, 7.68, 5.48], "O32": [5.33, 1.5, 0.43], "O33": [8.02, 8.3, 3.1], "O34": [1.81, 0.94, 11.66], "O35": [9.4, 1.95, 4.73], "O36": [0.67, 3.67, 10.91], "O37": [2.05, 1.39, 5.09], "O38": [5.17, 3.83, 1.8], "O39": [0.91, 8.43, 4.11], "O40": [6.08, 4.99, 5.26], "O41": [8.93, 7.01, 8.53], "O42": [1.37, 4.0, 6.07], "O43": [10.89, 7.77, 1.8], "O44": [10.59, 5.49, 6.58], "O45": [0.71, 11.15, 8.43], "O46": [10.34, 11.55, 6.72], "O47": [8.82, 4.54, 4.57], "O48": [3.11, 2.29, 1.72], "O49": [8.54, 3.02, 2.39], "O50": [0.53, 2.5, 1.81], "O51": [6.31, 8.57, 8.31], "O52": [4.29, 7.69, 7.0], "O53": [1.46, 4.9, 1.29], "O54": [5.73, 9.53, 3.85], "O55": [9.49, 2.04, 7.83], "O56": [4.49, 10.74, 1.95], "O57": [4.0, 3.8, 10.99], "O58": [3.32, 5.77, 3.69], "O59": [3.26, 3.56, 8.01], "O60": [9.45, 9.68, 0.51], "O61": [6.91, 4.52, 11.41], "O62": [11.02, 10.83, 2.35], "O63": [8.01, 4.22, 8.55], "O64": [0.96, 11.17, 5.2], "O65": [8.16, 10.04, 5.28], "O66": [7.0, 11.34, 10.95], "O67": [2.44, 0.51, 9.03], "O68": [9.53, 3.19, 10.31], "O69": [7.12, 7.39, 10.9], "O70": [3.52, 10.73, 4.56], "O71": [10.12, 7.74, 10.82], "O72": [5.87, 11.94, 6.24], "O73": [5.31, 8.88, 0.04], "O74": [7.66, 11.35, 8.43], "O75": [1.63, 0.33, 2.7], "O76": [1.45, 7.59, 9.46], "O77": [4.32, 2.97, 4.97], "O78": [2.56, 7.76, 11.76], "O79": [3.18, 10.48, 7.41], "O80": [0.26, 9.03, 6.87], "O81": [9.88, 0.77, 11.46], "O82": [1.09, 6.57, 6.18], "O83": [2.54, 9.91, 10.04], "O84": [10.27, 9.83, 8.85], "O85": [8.49, 11.58, 1.96], "O86": [7.05, 5.7, 2.22], "O87": [4.61, 7.21, 9.77], "O88": [10.37, 4.9, 1.03], "O89": [0.79, 2.45, 7.99], "O90": [9.53, 7.72, 5.08], "Si91": [0.27, 3.86, 0.87], "Si92": [10.62, 8.49, 0.39], "Si93": [7.01, 12.23, 9.6], "Si94": [9.93, 11.14, 1.26], "Si95": [1.67, 3.8, 7.73], "Si96": [8.14, 8.49, 4.73], "Si97": [11.13, 10.62, 7.77], "Si98": [1.75, 8.6, 10.66], "Si99": [2.35, 10.9, 8.71], "Si100": [4.25, 9.9, 3.3], "Si101": [5.8, 3.42, 5.39], "Si102": [5.27, 7.3, 8.23], "Si103": [6.13, 5.0, 1.11], "Si104": [5.52, 7.63, 11.11], "Si105": [1.83, 0.02, 4.26], "Si106": [8.7, 2.83, 8.96], "Si107": [11.91, 5.7, 5.68], "Si108": [1.73, 1.4, 1.53], "Si109": [4.41, 2.76, 0.8], "P110": [8.48, 3.08, 3.99]}}, "gap_in_hse06_ev": 5.71, "gap_in_r2scan_ev": 4.49, "levels": [{"charges": "+1/0", "above_valence_edge_in_hse06_ev": 4.9, "below_conduction_edge_in_hse06_ev": 0.81, "above_valence_edge_in_r2scan_ev": 3.99, "notes_on_hse06": ["Here a carrier lies mainly on the film's atoms beyond the defect's first neighbours at charge 0, in a trap that the film has anyway or that the defect made."]}, {"charges": "0/−1", "above_valence_edge_in_hse06_ev": 4.31, "below_conduction_edge_in_hse06_ev": 1.4, "above_valence_edge_in_r2scan_ev": 3.45, "notes_on_hse06": ["Here a carrier lies mainly on the film's atoms beyond the defect's first neighbours at charge 0, in a trap that the film has anyway or that the defect made."]}, {"charges": "+1/−1", "above_valence_edge_in_hse06_ev": 4.61, "below_conduction_edge_in_hse06_ev": 1.11, "above_valence_edge_in_r2scan_ev": 3.72}], "vertical_levels": [{"from_charge": "−1", "to_charge": "0", "above_valence_edge_in_hse06_ev": 1.12, "below_conduction_edge_in_hse06_ev": 4.6}], "states_in_hse06": [{"charge": "+1", "unpaired_electrons": 0, "lowest_of_the_charges_tried_at_fermi_levels": "below 4.61 eV", "formation_energy_in_r2scan_ev": -0.95, "correction_included_in_hse06_ev": 0.14, "bonds_of_the_added_P": "O at 1.50, O at 1.52, O at 1.54, O at 1.59 Å", "unpaired_electrons_tried_in_either_method": [0], "starts": {"HSE06": 1, "r²SCAN": 8}, "largest_force_ev_per_angstrom": 0.032, "relaxed_positions_of_atoms_that_moved_over_0.15_angstrom": {"O47": [8.82, 4.4, 4.51], "O49": [8.48, 2.91, 2.49], "O55": [9.38, 2.08, 7.71]}}, {"charge": "0", "unpaired_electrons": 1, "carriers": "some trapped elsewhere in the film", "formation_energy_in_r2scan_ev": 3.05, "bonds_of_the_added_P": "O at 1.50, O at 1.51, O at 1.54, O at 1.59 Å", "atoms_with_most_spin": [{"atom": "La15", "spin": 0.26, "from_the_added_atom_angstrom": 6.6, "bonds": "O at 2.27, O at 2.43, O at 2.47, O at 2.52, O at 2.60, O at 2.71, O at 2.96, O at 3.02 Å"}, {"atom": "La2", "spin": 0.2, "from_the_added_atom_angstrom": 4.9, "bonds": "O at 2.30, O at 2.46, O at 2.50, O at 2.56, O at 2.69, O at 2.80, O at 2.95, O at 3.14 Å"}, {"atom": "La10", "spin": 0.19, "from_the_added_atom_angstrom": 8.1, "bonds": "O at 2.27, O at 2.29, O at 2.38, O at 2.40, O at 2.60, O at 2.99 Å"}], "other_minima": [{"uncorrected_energy_over_this_in_hse06_ev": 1.45, "unpaired_electrons": 1, "carriers": "on or beside the defect"}], "unpaired_electrons_tried_in_either_method": [1], "starts": {"HSE06": 2, "r²SCAN": 14}, "largest_force_ev_per_angstrom": 0.043, "relaxed_positions_of_atoms_that_moved_over_0.15_angstrom": {"La10": [2.36, 8.25, 5.97], "La15": [5.5, 9.54, 6.31], "La18": [7.58, 0.43, 5.99], "O21": [11.71, 5.4, 4.09], "O23": [5.18, 6.29, 0.88], "O28": [6.05, 5.82, 8.19], "O30": [3.64, 8.47, 2.81], "O35": [9.27, 2.01, 4.89], "O39": [1.07, 8.44, 4.1], "O44": [10.5, 5.34, 6.61], "O49": [8.62, 2.88, 2.62], "O52": [4.18, 7.53, 7.31], "O55": [9.81, 2.02, 8.17], "O56": [4.56, 10.87, 1.93], "O58": [3.21, 5.85, 3.78], "O64": [0.82, 11.29, 5.08], "O67": [2.55, 0.4, 8.93], "O68": [9.48, 3.27, 10.47], "O70": [3.38, 10.61, 4.45], "O72": [5.81, 11.78, 6.25], "O79": [3.13, 10.3, 7.37], "O82": [0.91, 6.48, 6.14], "O86": [7.21, 5.6, 2.31], "O87": [4.7, 7.12, 9.96], "Si102": [5.3, 7.24, 8.41], "Si104": [5.59, 7.66, 11.25], "Si107": [11.8, 5.57, 5.69]}}, {"charge": "−1", "unpaired_electrons": 0, "carriers": "on or beside the defect", "lowest_of_the_charges_tried_at_fermi_levels": "above 4.61 eV", "formation_energy_in_r2scan_ev": 6.5, "correction_included_in_hse06_ev": 0.11, "bonds_of_the_added_P": "O at 1.57, O at 1.59, O at 1.59 Å", "unpaired_electrons_tried_in_either_method": [0, 2], "starts": {"HSE06": 1, "r²SCAN": 21}, "largest_force_ev_per_angstrom": 0.028, "relaxed_positions_of_atoms_that_moved_over_0.15_angstrom": {"La2": [5.34, 6.31, 3.78], "La8": [8.04, 2.11, 0.89], "La15": [5.62, 9.64, 6.24], "La16": [11.29, 1.82, 6.31], "La18": [7.51, 0.67, 5.88], "La19": [2.25, 3.57, 3.88], "O21": [11.88, 5.76, 4.1], "O24": [7.48, 1.89, 9.69], "O26": [6.67, 2.21, 4.46], "O30": [3.76, 8.31, 3.54], "O31": [6.82, 7.6, 5.31], "O35": [11.06, 3.04, 4.38], "O36": [0.59, 3.77, 10.8], "O37": [2.07, 1.26, 5.26], "O40": [6.18, 4.78, 5.23], "O47": [8.99, 4.46, 4.56], "O49": [9.1, 2.71, 2.79], "O50": [0.5, 2.52, 1.63], "O53": [1.34, 4.98, 1.19], "O54": [5.76, 9.91, 3.79], "O55": [9.84, 2.0, 8.29], "O56": [4.21, 10.52, 1.86], "O58": [3.24, 5.56, 3.58], "O62": [10.9, 10.85, 2.45], "O63": [8.12, 4.12, 8.51], "O64": [0.83, 11.2, 5.11], "O68": [9.47, 3.29, 10.54], "O70": [3.36, 10.65, 4.51], "O72": [5.75, 11.79, 6.39], "O75": [1.68, 0.56, 2.77], "O77": [4.17, 3.01, 5.06], "O79": [3.09, 10.32, 7.44], "O86": [7.18, 5.59, 2.15], "O89": [0.95, 2.48, 8.02], "O90": [9.41, 7.65, 4.97], "Si96": [8.04, 8.45, 4.62], "Si101": [5.76, 3.21, 5.32], "Si106": [8.78, 2.8, 9.16], "P110": [9.47, 2.98, 4.29]}}]}